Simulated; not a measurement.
{"formula": "Mg6NiO8", "space_group": "Fm-3m", "property": "electric field gradients and quadrupole couplings", "method": {"name": "r²SCAN+U (U = 2.4 eV on Ni)", "program": "dft", "known_error": "In our tests on 74 crystals, none a known magnet or with a U, 83 quadrupole couplings lay typically 10% from the measured ones, but small ones can be far off, and in four salts with nearly degenerate d orbitals Fe's Mössbauer splittings were mostly 1.6 to 3 times too large."}, "notes": ["The gradients are for atoms at rest. Vzz is the tensor's principal value of largest size. A coupling is the size of eQVzz/h, for the isotope's tabulated quadrupole moment Q (Stone, IAEA, INDC(NDS)-0833, 2021). A site's number counts its element's sites in the structure's order.", "The remaining notes are on the crystal's structure and ground state.", "In a compound of low-spin Fe, Co or Ni without moments, the gap in r²SCAN+U can be too wide as well as too narrow."], "values": {"sites": {"Mg": {"Vzz_1e21_V_per_m2": 0.8, "asymmetry": 0.38, "Vzz_axis": "along ⟨110⟩", "isotope": "25Mg", "quadrupole_coupling_size_MHz": 3.85, "highest_NQR_line_MHz": 1.12}, "Ni": {"Vzz_1e21_V_per_m2": 0.0}, "O1": {"Vzz_1e21_V_per_m2": 0.0}, "O2": {"Vzz_1e21_V_per_m2": 10.7, "asymmetry": 0.0, "isotope": "17O", "quadrupole_coupling_size_MHz": 6.6, "highest_NQR_line_MHz": 1.98}}}, "structure": {"cell": {"a": 8.328}, "sites": [["Mg", "24d", 0, 0.25, 0.25], ["Ni", "4a", 0, 0, 0], ["O", "8c", 0.25, 0.25, 0.25], ["O", "24e", 0.2275, 0, 0]], "relaxed_in": "r²SCAN+U (U = 2.4 eV on Ni)", "starting_structure": "a calculated one from the Alexandria database"}, "ground_state": {"method": "r²SCAN+U", "program": "dft", "energy_above_hull_meV_per_atom": 0, "magnetic_order": "none"}, "run_times": {"this_property": ["r²SCAN+U single point with electric field gradients (15 atoms, 7×7×7 k-mesh): 4 s on 4 vCPUs (AMD EPYC)."]}}